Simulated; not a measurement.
{"formula": "Y5Zr3Ni16As12", "space_group": "P-62m", "property": "surface energy and work function", "of": {"face": "(1 0 -1 0)", "termination": "Ni, with As at 0.09 Å beneath it as cut"}, "method": {"name": "r²SCAN on a slab", "program": "dft", "known_error": "In our r²SCAN tests, work functions were 0.2 eV too low on average and up to 0.7 (37 faces of 16 crystals), and five elements' mean surface energies within 21% of measurement; compounds' are untested."}, "notes": ["The slab has no spin, so any moment that Ni would take up at the face is left out.", "The surface stress is rough: in our test on one face of a metal, it went from 0.8 to 1.9 N/m with the mesh and the thickness.", "The slab is bare and stoichiometric. A learned potential (PET-OMat) chose its cut and starting positions, from which r²SCAN relaxed it. A reconstruction may have been missed, and no other thickness was tried."], "values": {"surface_energy_J_per_m2": 1.5, "work_function_eV": 3.62, "tensile_surface_stress_averaged_over_directions_N_per_m": 0.7, "outer_atoms_move_out_from_slab_middle_A": {"Ni": -0.56}}, "structure": {"cell": {"a": 12.68, "c": 3.914}, "sites": [["Y", "2c", "1/3", "2/3", 0], ["Y", "3g", 0.1857, 0, 0.5], ["Zr", "3f", 0.5671, 0, 0], ["Ni", "1a", 0, 0, 0], ["Ni", "3g", 0.7247, 0, 0.5], ["Ni", "6j", 0.1847, 0.8079, 0], ["Ni", "6k", 0.1204, 0.4855, 0.5], ["As", "3f", 0.3582, 0, 0], ["As", "3f", 0.8219, 0, 0], ["As", "6k", 0.1734, 0.6962, 0.5]], "relaxed_in": "r²SCAN", "starting_structure": "a calculated one from the Materials Project", "slab": {"atoms": 36, "thickness_A": 11.0, "surface_cell": {"a": 3.91, "b": 12.68, "gamma": 90.0}}}, "ground_state": {"method": "r²SCAN", "program": "dft", "energy_above_hull_meV_per_atom": 0, "magnetic_order": "none"}, "notes_on_the_results": {"notes": ["The cut breaks 16.1 Zr–Ni (2.97 Å), 12.1 Y–Ni (3.18 to 3.19 Å), 8.1 Ni–As (2.41 Å), 8.1 Y–As (2.97 Å) and 4.0 Zr–As (2.65 Å) bonds per nm², for the two new faces together."]}, "run_times": {"this_property": ["The learned potential PET-OMat, first guess at the structure, which DFT may not use (36 atoms): 12 s on 4 vCPUs (AMD EPYC).", "The learned potential PET-OMat, screening and relaxations of candidate slabs, 3 runs (at most 112 atoms): from 1.8 min (5 faces) to 2.5 min (1 face) on 16 vCPUs, summing to 6.4 min.", "r²SCAN relaxation in a fixed cell, 4 runs (cell with vacuum): from 61 s (36 atoms, 30 k-points, 6 steps) to 10 min (108 atoms, 20 k-points, 8 steps) on 16 vCPUs, summing to 24 min.", "r²SCAN single point, 7 runs: from 41 s (36 atoms, 70 k-points, cell with vacuum) to 14 min (108 atoms, 28 k-points, cell with vacuum) on 16 vCPUs, summing to 31 min.", "Together these used 16 vCPU-hours.", "These runs were for 4 cuts of its faces together."]}}